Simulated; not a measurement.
{"formula": "Nb2Fe3Zn", "space_group": "P6_3/mmc", "property": "orbital make-up of the electronic states", "method": {"name": "r²SCAN, with Löwdin's projections of the states", "program": "our DFT code", "known_error": "In our tests on 61 crystals, our DFT code and VASP agreed within 0.05 eV on a centre and 1 point on a share nine times in ten, but another choice of orbitals often changes a share by 10 to 60% of itself, and typically moves a centre by 0.1 eV, or by 0.3 for an early metal's d and 0.7 for a metal's p."}, "notes": ["Our DFT code projects the states on free atoms' orbitals, made orthogonal by Löwdin's method, and our own script averages over energy, so counts and shares are approximate.", "A shell's centre is the mean energy of the middle 80% of its filled states, over all its element's atoms, and its marks are the means around their 10% and 90% points. Its count includes its share of the bonds, so a formally empty shell has one too.", "In our tests against measurement (in arXiv:1505.05245 and arXiv:2007.11150), r²SCAN put the d states of Zn and Cd 1.6 to 3.2 eV too high.", "Energies are from the Fermi level, and states are counted down to −12 eV, or −17 for Nb 4d and Zn 3d. A shell may have gaps between its marks, so its centre is a mean and needn't be a level. Weight in a distant band can pull a mark far out, and the centre too.", "Densities of states are of both spins, and are converged to about 5%, except beside narrow peaks and in dips. Those at the Fermi level are averaged over about 0.1 eV, so beside a steep edge they take in its tail.", "The rest of the states lies in shells that aren't named, such as most elements' outer s, or in no orbital, as between the atoms. Most metals' empty p shells aren't projected on, so their neighbours' counts and shares take in part of that weight.", "The remaining notes are on the crystal's structure and ground state.", "r²SCAN puts the magnetic metals Cr, Fe and Co too low in energy beside many of their compounds, so one that has been made can seem unstable, most of all where that element is among its competing phases.", "r²SCAN can give a metal moments that are too large, or that the real one lacks, and can choose the wrong order."], "structure": {"cell": {"a": 4.857, "c": 8.087}, "sites": [["Nb", "4f", "1/3", "2/3", 0.0619], ["Fe", "6h", 0.8293, 0.6586, 0.25], ["Zn", "2a", 0, 0, 0]], "relaxed_in": "r²SCAN", "starting_structure": "a calculated one from the Alexandria database"}, "values": {"filled_shells": {"Nb 4d": {"electrons_per_atom": 4.5, "centre_eV": -2.23, "lower_mark_eV": -4.8, "upper_mark_eV": -0.5}, "Fe 3d": {"electrons_per_atom": 6.8, "centre_eV": -2.62, "lower_mark_eV": -4.4, "upper_mark_eV": -1.0}, "Zn 3d": {"electrons_per_atom": 9.9, "centre_eV": -7.44, "lower_mark_eV": -7.6, "upper_mark_eV": -7.0}}, "states_at_the_fermi_level_per_eV_per_atom": 0.84, "mean_states_per_eV_per_atom_in_ranges_from_the_fermi_level": {"−1.5 to 0 eV": 1.0, "−0.3 to 0 eV": 0.75, "0 to 0.3 eV": 0.98, "0 to 1.5 eV": 0.93}, "shares_at_the_fermi_level_percent": {"Nb 4d": 43, "Fe 3d": 39, "Zn 3d": 1, "the rest": 18}, "states_at_the_fermi_level_per_eV_per_atom_of_its_element": {"Nb 4d": 1.08, "Fe 3d": 0.65, "Zn 3d": 0.029}}, "ground_state": {"method": "r²SCAN", "program": "our DFT code", "energy_above_hull_meV_per_atom": 22, "magnetic_order": "antiferromagnetic"}, "notes_on_the_results": {"notes": ["Within 1.5 eV of the Fermi level the density of states, per eV and atom and averaged over about 0.1 eV, is highest (1.66) at −1.10 eV. Within 1.5 eV of the Fermi level it is lowest (0.49) at −0.60 eV."]}, "run_times": {"this_property": ["Our DFT code, r²SCAN single point with density of states (12 atoms, 405 k-points, 2,048-point k-mesh for the density of states, spin-polarised): 71 s on 16 vCPUs (AMD EPYC)."]}}